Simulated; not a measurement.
{"step": "H2* → 2 H*", "covered_by": "acac*, 4 in the cell, or 2.5 a nm²", "abbreviations": {"acac": "acetylacetonate, C5H7O2"}, "face": "Rh(111)", "about": "Part of a network of reactions for the thermal atomic layer deposition of Rh on itself. The slab was cut from the crystal at rev-vdW-DF2's lattice (a = 3.811 Å), and is 6.6 Å thick, with its lowest 50% of atoms held. In rev-vdW-DF2's tests of this slab with Cl, CO and an adatom, a finer k-mesh than the energies' moved an energy of adsorption by up to 0.01 eV (0.6%), a wider cell (where the site was the same) by 0.04 eV (2.1%), and more held layers by 0.06 eV (3.0%), where the percentages are of those energies' mean size. The clean slab has no moment in rev-vdW-DF2, but r²SCAN+rVV10 has a magnetic state that is 3 meV an atom lower, which isn't used.", "method": "Plane-wave PAW DFT in our DFT code. rev-vdW-DF2 made the structures and vibrations, from starts that learned potentials proposed, and r²SCAN+rVV10, optB88-vdW and RPBE are single points on those structures. optB88-vdW is close kin to rev-vdW-DF2, so their agreement shows little. RPBE has no dispersion, so it binds large fragments too weakly, to the slab and to each other. A star marks what is adsorbed. Energies are electronic, with no zero-point energy unless they say so. PET-MAD ran with D3 dispersion. The slab is Rh100, with its lowest 50 atoms held, in a cell of 1.57 nm² by 25 Å, with a dipole correction. Its k-mesh is 2×2 shifted for structures and 3×3 for energies, which are extrapolated from a Gaussian smearing of 0.2 eV. Each energy had a search for lower electronic states. rev-vdW-DF2's also tested for a magnet, and the other methods have spin only where it found one. In a bond or a structure the slab's atoms are marked (s) and the layer's (l), and z is from the slab's highest atom under the layer alone. Atoms count as bonded within 1.22 times the sum of their covalent radii plus 0.1 Å, and hollows of different stacking aren't told apart. Wavenumbers are with the slab held still, so by the reduced mass the stretch of a bond to one of its atoms is too low, by up to about half where that atom is much the lighter. The layer is held still too, so the stretch of a heavy atom's bond to one of its light atoms can be several times too low. The layer's copies are spectators, and whatever the equation names is added to them. Every structure has that same count, which stay whole on the slab but are arranged anew, and its energy is taken against the layer alone, as its own search arranged it, which needn't be the lowest way. What is added can squeeze the spectators into the rest of a small cell, which can cost more than on a wide face at this coverage. Only a metal atom that is added, bare or in a complex, may bond to spectators, and not if one of its ligands is their like. Any other bond to one counts as another species, and so as another step. Whether such a layer would form, or last at a process's temperature, isn't tested here. Each reactant and product is at its lowest found, in a cell of its own with the whole layer. But H2* was sought by landing the free molecule, so a lower form may lie behind a barrier. A path may pass through such a form, and the values still count from the given one.", "the_layer_alone_in_rev-vdW-DF2": {"copies_by_their_bonds": {"C to 1 Rh (×3); O to 1 Rh; O to 2 Rh": 3, "C to 1 Rh (×2); O to 1 Rh; O to 2 Rh": 1}}, "search": "The learned potential PET-MAD began 18 scans and 40 guesses with the bonds half made, tried tops in 64 further arrangements of the spectators, and refined the lowest. DFT tried 2 of its lowest paths, and a lower one may exist. Moves between sites, of the spectators too, are taken to be faster than the step.", "known_errors": ["Against 15 barriers of small molecules on Ru, Rh, Ir and NiAl, derived from measurements (three are those of functionals that match molecular beams, one of them RPBE), the mean absolute error was 0.41 eV (46% of the mean size) in rev-vdW-DF2, 0.50 (55%) in r²SCAN+rVV10, 0.35 (39%) in optB88-vdW and 0.16 (18%) in RPBE. On average rev-vdW-DF2 put the 7 from the gas 0.56 eV (77%) too low, the 5 splittings on the surface 0.29 eV (31%) too low and the 3 recombinations 0.28 eV (22%) too high. In rev-vdW-DF2, 29 differences between them of over 0.2 eV (0.87 on average) were 58% off, and 86% had the right sign. So rev-vdW-DF2 missed our pass mark (0.2 eV and 25%, with differences under 50% off and 85% right in sign). RPBE met it. Trends between faces are barely tested. No measured case had a halogen, a precursor or a large ligand, or was on Mo or a silicide.", "That check is of clean faces. Among spectators only two values were checked, water's binding among O on Ru and CO's barrier to burning among O on Rh (with 0.44 of a layer, against the measured 0.5), and the mean absolute error was 0.18 eV (20% of the mean size) in rev-vdW-DF2, 0.33 (37%) in r²SCAN+rVV10, 0.18 (21%) in optB88-vdW and 0.27 (30%) in RPBE. These are too few for a pass.", "A lower arrangement may exist. A fragment that is no step's reactant has seldom had such a start.", "Of 161 random states and tops on covered faces, a search twice as long from another seed found one lower by over 0.1 eV for 29 (18%), by 1.12 eV at most, and only a higher one for 25. It found one for 1 of the 2 that had none.", "In 14 random cases with no spin in the narrower cells, VASP's r²SCAN+rVV10 gave the saddles' heights over their two ends within 0.008 eV of this program's on average (1.0% of their mean size), and 0.04 eV at worst."], "outcome": "The top is a saddle that was converged on DFT's forces, with a negative curvature along its mode. DFT relaxations from its two sides gave the structures before and after it. Those could stop at 0.05 eV/Å, so either may be a shelf and no true minimum.", "top_above_the_reactants_eV": {"covered": {"rev-vdW-DF2": 0.05, "r²SCAN+rVV10": 0.05, "optB88-vdW": 0.08, "RPBE": 0.05, "range": "0.03 eV, of values near zero (0.03 eV without RPBE)"}, "clean": {"rev-vdW-DF2": 0.02, "r²SCAN+rVV10": 0.01, "optB88-vdW": 0.04, "RPBE": 0.03}}, "top_above_the_free_molecule_eV": {"covered": {"rev-vdW-DF2": -0.3, "r²SCAN+rVV10": -0.47, "optB88-vdW": -0.21, "RPBE": 0.02, "range": "0.49 eV, 196% of their mean size (0.26 eV without RPBE)", "signs": "too near zero to tell"}, "clean": {"rev-vdW-DF2": -0.45, "r²SCAN+rVV10": -0.64, "optB88-vdW": -0.35, "RPBE": -0.19}}, "top_above_the_products_eV": {"covered": {"rev-vdW-DF2": 0.35, "r²SCAN+rVV10": 0.26, "optB88-vdW": 0.19, "RPBE": 0.66, "range": "0.47 eV, 129% of their mean size (0.16 eV without RPBE)"}, "clean": {"rev-vdW-DF2": 0.59, "r²SCAN+rVV10": 0.63, "optB88-vdW": 0.57, "RPBE": 0.55}}, "reaction_energy_eV": {"covered": {"rev-vdW-DF2": -0.29, "r²SCAN+rVV10": -0.21, "optB88-vdW": -0.11, "RPBE": -0.62, "range": "0.51 eV, 166% of their mean size (0.18 eV without RPBE)", "signs": "agree"}, "clean": {"rev-vdW-DF2": -0.57, "r²SCAN+rVV10": -0.62, "optB88-vdW": -0.53, "RPBE": -0.53}}, "rise_of_the_top_from_the_clean_face_eV": {"rev-vdW-DF2": 0.15, "r²SCAN+rVV10": 0.17, "optB88-vdW": 0.14, "RPBE": 0.22, "range": "0.08 eV, 47% of their mean size (0.03 eV without RPBE)", "signs": "agree"}, "entrance": "PET-MAD pressed the molecule through the layer onto the slab and lifted it off in several ways, and DFT relaxed only the highest point of the lowest one or two, with the height of its centre held and springs that keep its bonds from stretching far, which can raise it. A point whose layer then moved by over 0.8 Å is passed over, so the easiest way in may be lower. It lay 5.7 Å from the slab, and at -0.11 eV against the free molecule in rev-vdW-DF2. So no clear barrier over the gas was seen, but the potential may hide one further in. The layer moved by up to 0.5 Å in that relaxation, so a point further in may lie higher.", "rates": {"about": "By transition-state theory, at kT/h over the highest in free energy of the top and the two sides, with no tunnelling, diffusion or count of equivalent paths. Where two fragments meet, a constant is per site, and is to be multiplied by both coverages. The adsorbate's atoms vibrate harmonically on a rigid slab, with imaginary modes and those under 50 cm⁻¹ raised to that, which understates the entropy of what is loosely bound. They leave out the layer's own vibrations and the entropy of its arrangements.", "°C": [200, 300, 400], "forward": {"rev-vdW-DF2_zero_point_change_to_the_top_eV": -0.07, "rev-vdW-DF2_prefactor_over_the_top_at_300_°C_per_s": "1.1e+13", "log10_rate_constant_per_s": {"rev-vdW-DF2": [13.0, 13.1, 13.1], "r²SCAN+rVV10": [13.0, 13.1, 13.1], "optB88-vdW": [12.9, 13.0, 13.1], "RPBE": [13.0, 13.1, 13.1], "range": [0.1, 0.1, 0.0], "range_without_RPBE": [0.1, 0.1, 0.0]}}, "backward": {"rev-vdW-DF2_zero_point_change_to_the_top_eV": -0.05, "rev-vdW-DF2_prefactor_over_the_top_at_300_°C_per_s": "4.5e+13", "log10_rate_constant_per_s": {"rev-vdW-DF2": [10.2, 10.9, 11.5], "r²SCAN+rVV10": [11.0, 11.6, 12.1], "optB88-vdW": [12.1, 12.5, 12.7], "RPBE": [6.7, 8.1, 9.0], "range": [5.4, 4.4, 3.7], "range_without_RPBE": [1.9, 1.6, 1.2]}}, "from_the_gas": {"about": "Of an ideal gas that is trapped at every collision, and then either leaves or takes this step, on 15 sites a nm². It assumes a free way to where the path begins, which may be a ready hole in the layer, so the real chance may be orders of magnitude lower.", "collisions_per_site_and_s_at_10_Pa": [57000.0, 52000.0, 48000.0], "log10_chance_per_collision_if_the_way_in_is_free": {"rev-vdW-DF2": [0.0, 0.0, -0.1], "r²SCAN+rVV10": [0.0, 0.0, 0.0], "optB88-vdW": [0.0, -0.1, -0.2], "RPBE": [-1.9, -1.7, -1.6], "range": [1.9, 1.7, 1.6], "range_without_RPBE": [0.0, 0.1, 0.2]}}}, "in_rev-vdW-DF2": {"apart": {"H2*": "H to 1 Rh (×2)", "H*": "H to 3 Rh"}, "along_the_path": {"before": {"eV_against_the_top_on_the_structures_mesh": -0.05, "parting_H1–H2_Å": 0.91, "bonded": "H to 1 Rh (×2)"}, "top": {"eV_against_the_top_on_the_structures_mesh": 0.0, "parting_H1–H2_Å": 1.17, "bonded": "H to 1 Rh (×2)"}, "after": {"eV_against_the_top_on_the_structures_mesh": -0.4, "parting_H1–H2_Å": 2.71, "bonded": "H to 3 Rh; H to 2 Rh"}}, "at_the_top": {"bonds_to_the_slab_Å": {"H1–Rh(s)": [1.6], "H2–Rh(s)": [1.62]}, "bader_charge_e": 0.01, "bader_charges_e": {"H1": 0.0, "H2": 0.01}, "work_function_eV": {"the_layer_alone": 4.24, "with_it": 4.21}, "wavenumbers_cm-1": "748i 202 319 389 1873 1989", "to_the_nearest_spectators_Å": ["H1–H(l) 2.24", "H1–H(l) 2.53", "H2–H(l) 2.67"], "structure_Å": "H1 0.00 0.00 1.47; H2 -0.59 0.99 1.23; Rh(s) -0.16 0.18 -0.11; H(l) -1.03 -1.31 2.97; H(l) 1.69 -1.53 2.58; H(l) -1.54 2.76 2.99"}}, "notes": ["Some of the clean face's values are from a cell of another width."], "doubts": ["Some of these results are doubtful; see the notes after them."], "notes_on_the_results": {"doubts": ["On PET-MAD 30 of 40 starts of H2* on the clean face broke up, so it may split as it lands. Its state is only the lowest that stayed whole."]}, "run_times": ["a search for a fragment's layers with the learned potential PET-MAD (226 atoms): 5,466 s on 16 vCPUs (AMD EPYC).", "anneals by molecular dynamics, and relaxations with a learned potential, and not DFT (156 atoms): 115 s on one shared H100.", "relaxations with a learned potential, and not DFT (156 atoms): 2 s on one shared H100.", "rev-vdW-DF2 relaxation of a slab in our DFT code, 4 runs (156 atoms): 207 to 503 s each on 16 vCPUs (AMD EPYC).", "a run of our DFT code that needed more memory (156 atoms): 951 s on 16 vCPUs (AMD EPYC).", "rev-vdW-DF2 single point on a slab in our DFT code, with a search for lower electronic states (156 atoms): 466 s on 32 vCPUs (AMD EPYC).", "a search for a fragment's poses with the learned potential PET-MAD (102 atoms): 311 s on 16 vCPUs (AMD EPYC).", "a search for a step's saddles with the learned potential PET-MAD, 2 runs (102 to 158 atoms): 1,253 to 1,743 s each on 16 vCPUs (AMD EPYC).", "a search for a fragment's poses among spectators with the learned potential PET-MAD (158 atoms): 1,115 s on 16 vCPUs (AMD EPYC).", "rev-vdW-DF2 search for a saddle and its ends in our DFT code, with the learned potential PET-MAD choosing the steps (158 atoms): 2,815 s on 16 vCPUs (Intel Xeon).", "rev-vdW-DF2 single point on a slab in our DFT code, with a search for lower electronic states, 3 runs (156 to 158 atoms): 61 to 2,916 s each on 16 vCPUs (AMD EPYC, Intel Xeon).", "r²SCAN+rVV10 single point on a slab in our DFT code, with a search for lower electronic states, 2 runs (156 to 158 atoms): 359 to 413 s each on 16 vCPUs (AMD EPYC).", "optB88-vdW single point on a slab in our DFT code, with a search for lower electronic states, 2 runs (156 to 158 atoms): 134 to 162 s each on 16 vCPUs (AMD EPYC, Intel Xeon).", "RPBE single point on a slab in our DFT code, with a search for lower electronic states, 2 runs (156 to 158 atoms): 120 to 135 s each on 16 vCPUs (AMD EPYC).", "rev-vdW-DF2 force constants of an adsorbate by finite differences in our DFT code (158 atoms): 767 s on 16 vCPUs (Intel Xeon)."]}